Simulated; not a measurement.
{"formula": "BaEu2PdO5", "space_group": "P4/mbm", "property": "band gap", "method": {"name": "HSE06, without phonons or spin–orbit coupling", "program": "dft", "known_error": "We have no test on trivalent europium, whose empty 4f level may set the gap, and in our tests on three chalcogenides of divalent europium, whose gaps start from 4f levels, HSE06 was 1 to 1.5 eV narrower than the measured gap."}, "notes": ["The least direct gap is taken within one spin.", "HSE06 with spin–orbit coupling isn't set up here for magnets.", "Spin–orbit coupling, which is left out, splits a partly filled f shell, and may change this gap markedly.", "The remaining notes are on the crystal's structure and ground state.", "r²SCAN puts Eu's filled 4f levels too high, which narrows the gap of a compound of divalent Eu or closes it, and its volume can be 5% too small. It also binds trivalent Eu too weakly, by about 0.6 eV for each Eu atom beyond its usual error, in our test against measurement.", "r²SCAN can choose the wrong magnetic order, or give one to a crystal that really has none."], "caution": "The crystal's structure or ground state is in some doubt; see the notes after the results.", "values": {"band_gap_eV": 2.32, "gap_type": "indirect, but nearly direct", "valence_top_at": "Z", "conduction_bottom_at": "R", "least_direct_gap_eV": 2.34, "least_direct_gap_at": "Z", "band_gap_with_spin_orbit_eV": null}, "structure": {"cell": {"a": 6.651, "c": 5.909}, "sites": [["Ba", "2a", 0, 0, 0], ["Eu", "4h", 0.1752, 0.6752, 0.5], ["Pd", "2d", 0, 0.5, 0], ["O", "2b", 0, 0, 0.5], ["O", "8k", 0.358, 0.858, 0.25]], "relaxed_in": "r²SCAN", "starting_structure": "a measured one from the Crystallography Open Database"}, "ground_state": {"method": "r²SCAN", "program": "dft", "energy_above_hull_meV_per_atom": 0, "band_gap_eV": 0.06, "magnetic_order": "ferromagnetic", "kind_of_order_is_decided_in_this_method": false}, "notes_on_the_results": {"notes": ["Both edges belong to the majority spin.", "The remaining notes are on the crystal's structure and ground state.", "Its Eu has a moment of about 6 μB, which marks it as trivalent, or nearly so. The real trivalent ion has no moment in its ground state, since its orbital moment, which is left out here, cancels its spin. r²SCAN also puts its one empty majority-spin 4f level at or just above the Fermi level, which closes any real gap or makes it far too narrow.", "The magnetic order is undecided, since an order that lay near or below parallel spins in rougher runs has no final run on this structure.", "A distortion to a lower symmetry shifts atoms by up to 0.03 Å, which is averaged out in the structure that is given."]}, "run_times": {"this_property": ["HSE06 single point with band energies (18 atoms, 36 k-points, bands at 10 k-points, spin-polarised): 81 s on 16 vCPUs (AMD EPYC)."]}}